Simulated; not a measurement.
{"formula": "LaGa2Ge", "space_group": "P4/mmm", "property": "relaxed structure and formation energy", "method": {"name": "r²SCAN", "program": "dft", "known_error": "On alloys and other crystals with few anions or none in our tests, it missed measured formation enthalpies by 0.05 eV per atom and volumes by 1.5% on average. Its competing phases and elements may have used any of our builds. Put on one zero, their energies agreed within 0.13 meV per atom in nine of ten, but about one magnetic run in fifty ended in another state."}, "notes": ["A learned potential took the relaxation's first steps, and DFT finished it. No distortion of lower symmetry was looked for, except any that an order of spins or orbitals brings, so the crystal may be unstable against one.", "The hull is built from a list of measured and predicted phases of these elements, in the same method. Most of those were relaxed by a learned potential and then loosely by DFT, which in a few left the potential's cell as it was.", "The states at the Fermi level are averaged over about 0.1 eV.", "The formation energy is relative to double hcp La, α-Ga and diamond Ge.", "Our list of phases has no other structure of this formula, so none was compared."], "values": {"formation_energy_eV_per_atom": -0.468, "energy_above_hull_meV_per_atom": 196, "cohesive_energy_eV_per_atom": 3.84, "band_gap_eV": 0.0, "states_at_fermi_level_per_eV_per_atom": 0.46, "unenhanced_sommerfeld_coefficient_mJ_per_K2_per_mol_of_atoms": 1.07, "density_g_per_cm3": 6.63, "volume_Å3_per_atom": 21.96, "magnetic_order": "none", "dimensions_of_bonding": 3, "is_polar": false, "nearest_neighbours_Å": {"Ga–Ga": 3.1, "La–Ge": 3.1}, "neighbours": {"La": "4 Ge at 3.10 Å and 8 Ga at 3.17 Å [cuboctahedron]", "Ga": "4 Ga at 3.10 Å, 4 La at 3.17 Å and 4 Ge at 3.17 Å [cuboctahedron]", "Ge": "4 La at 3.10 Å and 8 Ga at 3.17 Å [cuboctahedron]"}, "lowest_mixture_of_other_formulas": [{"formula": "LaGa3", "space_group": "C2/m", "share_of_atoms": 0.5, "formation_energy_eV_per_atom": -0.682, "structure_is_by_analogy": true}, {"formula": "LaGaGe", "space_group": "P3m1", "share_of_atoms": 0.375, "formation_energy_eV_per_atom": -0.86, "structure_is_from": "Alexandria"}, {"formula": "Ge", "share_of_atoms": 0.125}], "energy_above_that_mixture_meV_per_atom": 196}, "structure": {"cell": {"a": 4.388, "c": 4.563}, "sites": [["La", "1a", 0, 0, 0], ["Ga", "2e", 0, 0.5, 0.5], ["Ge", "1c", 0.5, 0.5, 0]], "relaxed_in": "r²SCAN", "before_relaxation": {"source": "a calculated one from the Alexandria database", "space_group": "P4/mmm", "cell": {"a": 4.386, "c": 4.607}, "sites": [["La", "1a", 0, 0, 0], ["Ga", "2e", 0, 0.5, 0.5], ["Ge", "1c", 0.5, 0.5, 0]]}}, "notes_on_the_results": {"notes": ["No lower state came from starting with parallel or opposed spins."]}, "run_times": {"relaxation_and_ground_state": ["The learned potential PET-MAD, first guess at the structure, which DFT may not use (4 atoms): 15 s on 4 vCPUs (AMD EPYC).", "r²SCAN single point, 12 runs: from 6 s (4 atoms, 392 k-points, light settings) to 16 s (8 atoms, 192 k-points, spin-polarised, light settings) on 4 vCPUs (Intel Xeon), summing to 2.3 min.", "r²SCAN relaxation (4 atoms, 432 k-points, 4 steps): 18 s on 4 vCPUs (Intel Xeon).", "r²SCAN relaxation (4 atoms, 2,420 k-points, 5 steps): 8 s on 16 vCPUs (AMD EPYC).", "r²SCAN single point with band energies (4 atoms, 490 k-points, bands at 224 k-points): 13 s on 4 vCPUs (Intel Xeon).", "Together these used 14 vCPU-minutes."]}}